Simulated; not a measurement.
{"material": "Li(110) on B-ended HfB₂(0001) (aluminium diboride structure)", "family": "metal films on borides", "design": {"metal": "Li(110)", "substrate": "HfB2(0001):B"}, "interface": "Li(110) on B-ended HfB₂(0001) (aluminium diboride structure)", "metal_structure": "bcc", "model": "A clean film on a clean face, at 0 K. It is strained to a common cell with at least six of its atoms to a layer, and never to a smaller one or a multiple of that, even where the two lattices match, so it usually meets the face at many different sites. The work of adhesion is the work to part them, or twice the metal's surface energy if that is less. The contact angle follows from it by the Young–Dupré equation.", "method": "r²SCAN+rVV10 with PAW at 450 eV, in the DFT code. The learned potential PET-MAD searched for the face's reconstruction and the film's placing, and DFT relaxed the lowest that it found, with the ceramic's lower half held and the film's outer layers rigid. There is no dipole correction. Each material's crystal and surface energy, and an insulator's band edges, were calculated once beforehand, and aren't among this design's timed runs.", "check_against_measurements": {"summary": "The work of adhesion was compared with published wetting, mostly read at second hand (Samsonov 1973, Passerone 2006 and 2007, and others). Nearly all is of liquid drops, whose works were divided by 0.78, the median ratio of the liquids' measured tensions to the calculated surface energies. On 18 pairs, changes were 1.21 J/m² off, against 1.36 for predicting none. All 18 were calculated to wet fully, though 13 were measured at over 90°, perhaps on oxidised faces. Each value is then twice the metal's surface energy, whatever the substrate. With one disputed pair, Cu on TiB₂, the method is no better than predicting no change. The height is unchecked. Those pairs are all on TiB₂, ZrB₂ and HfB₂, so the other borides are unchecked, as are films of Sb, Bi and compounds.", "properties": {"work of adhesion": {"bar": "missed, with an error in a change of 1.21 J/m² where at most 0.45 was allowed, and 55% of signs right where 80% were needed", "least_change_taken_as_resolved": "1.3 J/m²"}}}, "caution": "Some of these results are doubtful; see the notes after them.", "work_of_adhesion_J_per_m2": 1.1, "work_to_part_J_per_m2": 4.49, "work_to_part_before_sides_relax_J_per_m2": 4.74, "work_to_part_by_PET_MAD_J_per_m2": 3.75, "given_back_as_sides_relax_J_per_m2": {"film": 0.15, "ceramic": 0.09}, "contact_angle_degrees": 0, "metal_surface_energy_J_per_m2": 0.55, "ceramic_surface_energy_mean_of_both_faces_J_per_m2": 4.41, "first_layer_above_highest_ceramic_atom_angstrom": 1.46, "first_layer_to_nearest_ceramic_atom": {"Li–Hf": {"least_angstrom": 3.15, "mean_angstrom": 3.16, "film_atoms": 10, "film_atoms_near_the_least": 10, "near_means_within_angstrom": 0.35}, "Li–B": {"least_angstrom": 2.31, "mean_angstrom": 2.32, "film_atoms": 10, "film_atoms_near_the_least": 10, "near_means_within_angstrom": 0.35}}, "in_the_top_angstrom_of_a_cell_of_the_bare_face": "2 B", "area_angstrom2": 85.0, "film_principal_strains": [0.0451, -0.0473], "angle_as_laid_between_film_shortest_in_plane_bond_and_face_shortest_repeat_degrees": 15.3, "k_mesh": [3, 3, 1], "structure_relaxed_by_PET_MAD": {"cell_angstrom": [[-1.566, 8.138, 0.0], [-9.397, -5.425, 0.0], [0.0, 0.0, 28.931]], "elements": ["Hf", "Hf", "Hf", "Hf", "Hf", "Hf", "Hf", "Hf", "Hf", "Hf", "B", "B", "B", "B", "B", "B", "B", "B", "B", "B", "B", "B", "B", "B", "B", "B", "B", "B", "B", "B", "Hf", "Hf", "Hf", "Hf", "Hf", "Hf", "Hf", "Hf", "Hf", "Hf", "B", "B", "B", "B", "B", "B", "B", "B", "B", "B", "B", "B", "B", "B", "B", "B", "B", "B", "B", "B", "Hf", "Hf", "Hf", "Hf", "Hf", "Hf", "Hf", "Hf", "Hf", "Hf", "B", "B", "B", "B", "B", "B", "B", "B", "B", "B", "B", "B", "B", "B", "B", "B", "B", "B", "B", "B", "Li", "Li", "Li", "Li", "Li", "Li", "Li", "Li", "Li", "Li", "Li", "Li", "Li", "Li", "Li", "Li", "Li", "Li", "Li", "Li", "Li", "Li", "Li", "Li", "Li", "Li", "Li", "Li", "Li", "Li", "Li", "Li", "Li", "Li", "Li", "Li", "Li", "Li", "Li", "Li"], "positions_angstrom": [[-7.831, -2.713, 5.5], [-9.397, 0.0, 5.5], [-4.698, -2.713, 5.5], [-6.264, 0.0, 5.5], [-7.831, 2.713, 5.5], [-3.132, 0.0, 5.5], [-4.698, 2.713, 5.5], [-9.397, -5.425, 5.5], [-1.566, 2.713, 5.5], [-3.132, 5.426, 5.5], [-7.83, -0.904, 7.176], [-9.396, 1.808, 7.176], [-4.698, -0.904, 7.176], [-6.264, 1.808, 7.176], [-7.83, 4.521, 7.176], [-3.132, 1.808, 7.176], [-4.698, 4.521, 7.176], [-9.396, -3.617, 7.176], [-1.566, 4.521, 7.176], [-3.132, 7.234, 7.176], [-6.265, -1.808, 7.176], [-7.831, 0.905, 7.176], [-3.133, -1.808, 7.176], [-4.699, 0.905, 7.176], [-6.265, 3.617, 7.176], [-1.567, 0.905, 7.176], [-3.133, 3.617, 7.176], [-7.831, -4.521, 7.176], [-9.398, -1.808, 7.176], [-1.567, 6.33, 7.176], [-7.831, -2.713, 8.914], [-9.397, 0.0, 8.914], [-4.698, -2.713, 8.914], [-6.265, 0.0, 8.914], [-7.831, 2.713, 8.914], [-3.132, 0.0, 8.914], [-4.698, 2.713, 8.914], [0.0, 0.0, 8.914], [-1.566, 2.713, 8.914], [-3.132, 5.425, 8.914], [-7.829, -0.905, 10.66], [-9.395, 1.808, 10.66], [-4.697, -0.905, 10.66], [-6.263, 1.808, 10.66], [-6.263, -3.618, 10.66], [-3.131, 1.808, 10.66], [-4.697, 4.52, 10.659], [-9.395, -3.618, 10.66], [-1.564, 4.52, 10.66], [-1.564, -0.905, 10.66], [-6.263, -1.808, 10.66], [-7.829, 0.904, 10.66], [-3.13, -1.808, 10.66], [-4.696, 0.904, 10.66], [-6.263, 3.617, 10.659], [-1.564, 0.904, 10.659], [-3.13, 3.617, 10.66], [-7.829, -4.521, 10.66], [-9.395, -1.808, 10.66], [-1.564, 6.329, 10.66], [-7.829, -2.711, 12.408], [-9.394, 0.001, 12.409], [-4.696, -2.711, 12.407], [-6.262, 0.002, 12.408], [-7.829, 2.714, 12.408], [-3.129, 0.001, 12.408], [-4.696, 2.714, 12.408], [0.003, 0.0, 12.409], [-1.563, 2.713, 12.408], [-3.129, 5.426, 12.408], [-7.827, -0.901, 14.121], [-9.393, 1.81, 14.121], [-4.694, -0.901, 14.118], [-6.263, 1.812, 14.122], [-7.83, 4.525, 14.118], [-3.129, 1.81, 14.12], [-4.696, 4.522, 14.118], [-9.393, -3.617, 14.12], [-1.561, 4.52, 14.119], [-3.127, 7.233, 14.121], [-6.261, -1.805, 14.12], [-7.827, 0.907, 14.123], [-3.126, -1.807, 14.121], [-4.694, 0.907, 14.118], [-6.262, 3.619, 14.119], [-1.561, 0.904, 14.121], [-3.129, 3.615, 14.12], [-7.828, -4.519, 14.121], [-9.393, -1.808, 14.121], [-1.56, 6.33, 14.118], [-12.53, 5.417, 15.577], [-9.402, 5.435, 15.576], [-6.266, 5.437, 15.56], [-14.082, 2.71, 15.575], [-10.96, 2.7, 15.588], [-7.841, 2.737, 15.583], [-14.114, -2.707, 15.578], [-12.515, -0.015, 15.565], [-10.953, 8.136, 15.584], [-17.218, 2.72, 15.577], [-14.658, 5.656, 18.513], [-11.729, 6.513, 18.5], [-8.797, 7.144, 18.496], [-15.259, 2.614, 18.509], [-12.235, 3.528, 18.464], [-9.245, 4.194, 18.475], [-15.673, -0.45, 18.524], [-12.739, 0.57, 18.524], [-9.75, 1.306, 18.494], [-6.726, 1.99, 18.458], [-13.66, 4.294, 20.975], [-10.684, 5.108, 20.975], [-7.709, 5.922, 20.975], [-14.13, 1.31, 20.975], [-11.154, 2.124, 20.975], [-8.178, 2.938, 20.975], [-14.6, -1.674, 20.975], [-11.624, -0.86, 20.975], [-10.214, 8.092, 20.975], [-16.636, 3.48, 20.975], [-14.913, 5.379, 23.431], [-11.937, 6.193, 23.431], [-8.962, 7.007, 23.431], [-15.383, 2.395, 23.431], [-12.407, 3.209, 23.431], [-9.432, 4.023, 23.431], [-15.853, -0.589, 23.431], [-12.877, 0.225, 23.431], [-9.901, 1.039, 23.431], [-6.926, 1.853, 23.431]]}, "structure_relaxed_by_DFT": {"cell_angstrom": [[-1.566, 8.138, 0.0], [-9.397, -5.425, 0.0], [0.0, 0.0, 28.931]], "elements": ["Hf", "Hf", "Hf", "Hf", "Hf", "Hf", "Hf", "Hf", "Hf", "Hf", "B", "B", "B", "B", "B", "B", "B", "B", "B", "B", "B", "B", "B", "B", "B", "B", "B", "B", "B", "B", "Hf", "Hf", "Hf", "Hf", "Hf", "Hf", "Hf", "Hf", "Hf", "Hf", "B", "B", "B", "B", "B", "B", "B", "B", "B", "B", "B", "B", "B", "B", "B", "B", "B", "B", "B", "B", "Hf", "Hf", "Hf", "Hf", "Hf", "Hf", "Hf", "Hf", "Hf", "Hf", "B", "B", "B", "B", "B", "B", "B", "B", "B", "B", "B", "B", "B", "B", "B", "B", "B", "B", "B", "B", "Li", "Li", "Li", "Li", "Li", "Li", "Li", "Li", "Li", "Li", "Li", "Li", "Li", "Li", "Li", "Li", "Li", "Li", "Li", "Li", "Li", "Li", "Li", "Li", "Li", "Li", "Li", "Li", "Li", "Li", "Li", "Li", "Li", "Li", "Li", "Li", "Li", "Li", "Li", "Li"], "positions_angstrom": [[-7.831, -2.713, 5.5], [-9.397, 0.0, 5.5], [-4.698, -2.713, 5.5], [-6.264, 0.0, 5.5], [-7.831, 2.713, 5.5], [-3.132, 0.0, 5.5], [-4.698, 2.713, 5.5], [-9.397, -5.425, 5.5], [-1.566, 2.713, 5.5], [-3.132, 5.426, 5.5], [-7.83, -0.904, 7.176], [-9.396, 1.808, 7.176], [-4.698, -0.904, 7.176], [-6.264, 1.808, 7.176], [-7.83, 4.521, 7.176], [-3.132, 1.808, 7.176], [-4.698, 4.521, 7.176], [-9.396, -3.617, 7.176], [-1.566, 4.521, 7.176], [-3.132, 7.234, 7.176], [-6.265, -1.808, 7.176], [-7.831, 0.905, 7.176], [-3.133, -1.808, 7.176], [-4.699, 0.905, 7.176], [-6.265, 3.617, 7.176], [-1.567, 0.905, 7.176], [-3.133, 3.617, 7.176], [-7.831, -4.521, 7.176], [-9.398, -1.808, 7.176], [-1.567, 6.33, 7.176], [-7.831, -2.713, 8.914], [-9.397, 0.0, 8.914], [-4.698, -2.713, 8.914], [-6.265, 0.0, 8.914], [-7.831, 2.713, 8.914], [-3.132, 0.0, 8.914], [-4.698, 2.713, 8.914], [0.0, 0.0, 8.914], [-1.566, 2.713, 8.914], [-3.132, 5.425, 8.914], [-7.832, -0.904, 10.65], [-9.398, 1.808, 10.65], [-4.7, -0.904, 10.65], [-6.266, 1.808, 10.65], [-6.266, -3.617, 10.65], [-3.134, 1.808, 10.65], [-4.7, 4.521, 10.65], [-9.398, -3.617, 10.65], [-1.567, 4.521, 10.65], [-1.567, -0.905, 10.65], [-6.266, -1.809, 10.65], [-7.832, 0.904, 10.65], [-3.133, -1.809, 10.65], [-4.7, 0.903, 10.65], [-6.266, 3.616, 10.65], [-1.567, 0.903, 10.65], [-3.133, 3.616, 10.65], [-7.832, -4.522, 10.65], [-9.398, -1.809, 10.65], [-1.567, 6.329, 10.65], [-7.833, -2.714, 12.385], [-9.399, -0.002, 12.385], [-4.701, -2.713, 12.384], [-6.267, -0.001, 12.385], [-7.834, 2.712, 12.386], [-3.134, -0.002, 12.385], [-4.701, 2.711, 12.385], [-0.002, -0.002, 12.386], [-1.568, 2.711, 12.385], [-3.134, 5.424, 12.384], [-7.833, -0.905, 14.084], [-9.4, 1.806, 14.086], [-4.701, -0.905, 14.085], [-6.269, 1.807, 14.085], [-7.835, 4.521, 14.085], [-3.136, 1.806, 14.084], [-4.702, 4.519, 14.083], [-9.4, -3.619, 14.084], [-1.568, 4.518, 14.084], [-3.134, 7.23, 14.086], [-6.267, -1.808, 14.084], [-7.833, 0.904, 14.086], [-3.134, -1.81, 14.081], [-4.701, 0.902, 14.085], [-6.269, 3.617, 14.082], [-1.568, 0.902, 14.086], [-3.136, 3.614, 14.084], [-7.834, -4.521, 14.086], [-9.4, -1.81, 14.084], [-1.568, 6.327, 14.085], [-12.538, 5.417, 15.545], [-9.406, 5.434, 15.543], [-6.269, 5.433, 15.533], [-14.087, 2.708, 15.545], [-10.96, 2.706, 15.552], [-7.844, 2.719, 15.549], [-14.11, -2.718, 15.539], [-12.527, -0.014, 15.535], [-10.958, 8.129, 15.546], [-17.231, 2.721, 15.553], [-14.676, 5.644, 18.484], [-11.731, 6.476, 18.466], [-8.801, 7.206, 18.464], [-15.239, 2.621, 18.474], [-12.246, 3.491, 18.453], [-9.25, 4.224, 18.462], [-15.67, -0.389, 18.544], [-12.681, 0.531, 18.536], [-9.671, 1.304, 18.445], [-6.686, 2.05, 18.456], [-13.666, 4.29, 20.947], [-10.691, 5.104, 20.947], [-7.715, 5.917, 20.947], [-14.136, 1.306, 20.947], [-11.161, 2.12, 20.947], [-8.185, 2.933, 20.947], [-14.606, -1.678, 20.947], [-11.63, -0.864, 20.947], [-10.221, 8.088, 20.947], [-16.642, 3.476, 20.947], [-14.92, 5.375, 23.403], [-11.944, 6.189, 23.403], [-8.968, 7.002, 23.403], [-15.389, 2.391, 23.403], [-12.414, 3.205, 23.403], [-9.438, 4.019, 23.403], [-15.859, -0.593, 23.403], [-12.884, 0.221, 23.403], [-9.908, 1.034, 23.403], [-6.932, 1.848, 23.403]]}, "work_of_adhesion_is_capped": "The calculated work to part is larger than the metal's own work of cohesion, so the work of adhesion is the latter. The work to part is the interface's, and a margin of under about 0.1 J/m² doesn't settle which would break first.", "notes_on_the_results": {"warnings": ["The first layer's atoms have moved sideways against one another by 1.1 Å in rms, so that layer has turned or rearranged under the rest of the film, and the results are for that structure. In PET-MAD this placing takes 3.75 J/m² to part, against a median of 3.75 for all 16.", "Relaxed from where they part, the two sides would give 4.55 J/m². The work to part is less, since a side lies lower when it's relaxed as it was first made."]}, "run_times": ["search of a film's placings with PET-MAD (130 atoms): 59 s on 16 vCPUs (Intel Xeon).", "r²SCAN+rVV10 relaxation of a slab, 5 runs (40 to 130 atoms): 34 to 215 s each on 16 vCPUs (Intel Xeon)."]}